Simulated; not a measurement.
{"formula": "BaZrBi2", "space_group": "R-3m", "property": "band gap", "method": {"name": "HSE06, without phonons or spin–orbit coupling, but for the values that name the coupling", "program": "dft", "known_error": "In our tests HSE06 closed several narrow gaps, of up to 0.3 eV, and an optical one of 0.75 eV. A zero can also be false where the real crystal has a lower symmetry."}, "values": {"band_gap_eV": 0.0, "band_gap_with_spin_orbit_eV": 0.0}, "structure": {"cell": {"a": 4.436, "c": 23.899}, "sites": [["Ba", "3a", 0, 0, 0], ["Zr", "3b", 0, 0, 0.5], ["Bi", "6c", 0, 0, 0.235]], "relaxed_in": "r²SCAN+rVV10", "starting_structure": "a calculated one from the Alexandria database"}, "ground_state": {"method": "r²SCAN+rVV10", "program": "dft", "energy_above_hull_meV_per_atom": 22, "band_gap_eV": 0.0, "band_gap_with_spin_orbit_eV": 0.0, "magnetic_order": "none"}, "notes_on_the_results": {"notes": ["When HSE06 is made self-consistent with spin–orbit coupling, there is still no gap.", "The remaining notes are on the crystal's structure and ground state.", "Spin–orbit coupling takes the ground state's density of states at the Fermi level from 0.20 to 0.26 per eV per atom."]}, "run_times": {"this_property": ["HSE06 single point with band energies (4 atoms, 108 k-points, bands at 1 k-point): 17 s on 16 vCPUs (AMD EPYC).", "r²SCAN+SOC single point with band energies (4 atoms, 242 k-points, with a search for the band edges over many further k-points): 12 s on 16 vCPUs (AMD EPYC).", "HSE06+SOC single point with band energies (4 atoms, 108 k-points, bands at 2 k-points): 2.1 min on 16 vCPUs (AMD EPYC).", "r²SCAN single point, 2 runs (4 atoms): 4 s (75 k-points) and 19 s (1,728 k-points) on 4 vCPUs (AMD EPYC).", "r²SCAN single point with band energies (4 atoms, 392 k-points, bands at 180 k-points): 21 s on 4 vCPUs (AMD EPYC).", "Together these used 44 vCPU-minutes."]}}